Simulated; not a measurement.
{"formula": "Zr2InC", "space_group": "P6_3/mmc", "property": "relaxed structure and ground state", "method": {"name": "B3LYP", "program": "dft", "in_general": "The crystal is relaxed with density functional theory in a plane-wave PAW code, using B3LYP, a hybrid functional that was fitted to molecules, with a fifth of exact exchange, with spin. DFT starts from a learned potential's guess (PET-MAD or PET-OMat) where that lies near the starting structure, and from the starting structure too where the guess goes far. A few collinear magnetic orders are tried wherever a moment survives, and the relaxation keeps the starting symmetry unless such an order lowers it. All this is at 0 K, for perfectly ordered crystals, without zero-point energy, spin–orbit coupling, a Hubbard U or long-range dispersion forces. Here r²SCAN relaxes each crystal first and searches its magnetic orders. B3LYP then relaxes it again on a coarser k-mesh, and its energy is corrected to the usual mesh by the change that r²SCAN shows between the two. In HSE06, where we tested it, that leaves an error of about 2 meV per atom in an insulator, and up to 20 in a metal. Where both functionals give a crystal no moments and a gap of over 0.15 eV, and r²SCAN shows that the coarser mesh displaces its structure, that is corrected in the same way."}, "notes": ["B3LYP began from r²SCAN's result, and ran on a coarser k-mesh. Its energy is corrected to the usual mesh by the change that r²SCAN shows between the two, which in a metal leaves it uncertain by 5 to 20 meV per atom."], "values": {"volume_Å3_per_atom": 18.8, "density_g_per_cm3": 6.83, "formation_energy_eV_per_atom": -0.788, "band_gap_eV": 0.0, "magnetic_order": "none"}, "structure": {"cell": {"a": 3.391, "c": 15.1}, "sites": [["Zr", "4f", "1/3", "2/3", 0.5816], ["In", "2c", "1/3", "2/3", 0.25], ["C", "2a", 0, 0, 0]], "relaxed_in": "B3LYP", "starting_structure": "a calculated one from the Materials Project", "before_relaxation": {"space_group": "P6_3/mmc", "cell": {"a": 3.363, "c": 15.034}, "sites": [["Zr", "4f", "1/3", "2/3", 0.5823], ["In", "2c", "1/3", "2/3", 0.25], ["C", "2a", 0, 0, 0]]}}, "notes_on_the_results": {"notes": ["Relaxed Zr₂InC: space group P6_3/mmc, 8 atoms in the primitive cell, 18.80 Å³ per atom, 6.83 g/cm³", "Neighbours: Zr has 3 C at 2.31 Å, 9 Zr (3 at 3.15 and 6 at 3.39 Å) and 3 In at 3.21 Å. In has 6 Zr at 3.21 Å and 6 In at 3.39 Å [anticuboctahedron]. C has 6 Zr at 2.31 Å [CZr₆ octahedron, angles 86 to 94°].", "Formation energy: −0.788 eV per atom, from hcp Zr (space group P6_3/mmc), tetragonal In (space group I4/mmm) and graphite (space group P6_3/mmc).", "Magnetism: no moments. No lower state with moments came from a search in r²SCAN.", "r²SCAN had relaxed the crystal to 18.41 Å³ per atom.", "Band gap (B3LYP): none, so it is a metal."]}, "run_times": {"this_calculation": ["r²SCAN single point, 7 runs (8 atoms): from 6 s (363 k-points, light settings) to 25 s (900 k-points) on 4 vCPUs, summing to 75 s.", "r²SCAN relaxation (8 atoms, 363 k-points, 5 steps): 11 s on 4 vCPUs (AMD EPYC).", "B3LYP relaxation (8 atoms, 128 k-points, 5 steps): 2.1 min on 16 vCPUs (AMD EPYC).", "Together these used 39 vCPU-minutes."]}}